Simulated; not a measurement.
{"formula": "BaSiO3", "space_group": "P-1", "property": "effective masses", "method": {"name": "r²SCAN without spin–orbit coupling or phonons, as the bare bands' conductivity masses, averaged over each edge's carriers at 300 K", "program": "The DFT code and BoltzTraP2 26.3.1", "known_error": "We have no test on bands as narrow as its holes', whose masses depend strongly on the functional, and whose real carriers often hop as small polarons, while in our tests the electrons' masses of 12 semiconductors were 8% off HSE06's."}, "notes": ["A carrier's mass is the harmonic mean over directions.", "The distance to the next band is the least at one k-point, among the states within 0.1 eV of the edge.", "Coordinates of k are in the reciprocal axes of the conventional cell.", "The remaining notes are on the crystal's structure and ground state.", "The gap in r²SCAN is typically 20 to 30% too narrow, by our tests."], "caution": "The crystal's structure or ground state is in some doubt; see the notes after the results.", "values": {"electron_mass_mₑ": 0.52, "electron_masses_by_direction_mₑ": {"at 13° from [110]": 0.46, "at 18° from [1−10]": 0.56, "at 17° from [1−1−1]": 0.57}, "electron_density_of_states_mass_mₑ": 0.51, "effective_density_of_conduction_states_at_300_K_per_cm3": 9.2e+18, "conduction_bottom_at": "Γ", "distance_to_the_next_conduction_band_eV": 0.72, "hole_mass_mₑ": 5.2, "hole_masses_by_direction_mₑ": {"at 3° from [110]": 2.0, "at 7° from [1−10]": 19, "at 6° from the normal to the ab plane": 42}, "hole_density_of_states_mass_mₑ": 8.3, "effective_density_of_valence_states_at_300_K_per_cm3": 6e+20, "valence_top_at": "near k = (0.15, −0.13, 0.3)", "distance_to_the_next_valence_band_eV": 0.05}, "structure": {"cell": {"a": 7.253, "b": 7.297, "c": 10.148, "alpha": 83.79, "beta": 69.52, "gamma": 75.51}, "sites": [["Ba", "2i", 0.1025, 0.4141, 0.1566], ["Ba", "2i", 0.249, 0.2607, 0.5067], ["Ba", "2i", 0.2701, 0.9133, 0.8454], ["Si", "2i", 0.1717, 0.8742, 0.2087], ["Si", "2i", 0.2662, 0.7685, 0.4748], ["Si", "2i", 0.4858, 0.4521, 0.7877], ["O", "2i", 0.0119, 0.2256, 0.7693], ["O", "2i", 0.107, 0.6405, 0.5521], ["O", "2i", 0.147, 0.057, 0.107], ["O", "2i", 0.185, 0.9243, 0.3603], ["O", "2i", 0.2523, 0.5188, 0.8811], ["O", "2i", 0.3312, 0.8799, 0.5727], ["O", "2i", 0.3916, 0.7233, 0.1322], ["O", "2i", 0.4081, 0.3708, 0.2422], ["O", "2i", 0.4819, 0.6391, 0.3644]], "relaxed_in": "r²SCAN", "starting_structure": "a calculated one from the Alexandria database"}, "ground_state": {"method": "r²SCAN", "program": "dft", "energy_above_hull_meV_per_atom": 28, "magnetic_order": "none"}, "notes_on_the_results": {"notes": ["The valence band comes within 0.02 eV of its top at Γ too.", "The remaining notes are on the crystal's structure and ground state.", "The crystal lies 28 meV per atom above another structure of this formula, one from the Materials Project in space group C2/c.", "Another structure of this formula, one from the Materials Project in space group P2_12_12_1, lies 13 meV per atom below the crystal."]}, "run_times": {"this_property": ["r²SCAN single point with band energies, 6 runs (30 atoms, 24 k-points): from 10 s (bands at 1 k-point) to 1.8 min (bands at 320 k-points) on 16 vCPUs (AMD EPYC), summing to 4.3 min.", "BoltzTraP2, band interpolation and Boltzmann transport (30 atoms, 8 bands, 553 irreducible k-points): 5 s on 4 vCPUs (AMD EPYC).", "Together these used 70 vCPU-minutes."]}}